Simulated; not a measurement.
{"formula": "SrPbMnBr6", "space_group": "P-31c", "property": "magnetic ground state among collinear orders", "method": {"name": "r²SCAN+U+rVV10 (U = 1.7 eV on Mn)", "program": "dft", "known_error": "On oxides and halides with a U in our tests, it told rightly whether a magnet has a net moment or is an antiferromagnet in 158 of 184, missed measured ordered moments by 0.3 μB on average, and gave an order to 10 of 11 that really have none. Its competing phases and elements may have used any of our builds. Put on one zero, their energies agreed within 0.13 meV per atom in nine of ten, but about one magnetic run in fifty ended in another state."}, "notes": ["The moments are spins alone, and a site's is that within a sphere whose radius is about 0.4 of its atom's shortest bond.", "The values with spin–orbit coupling rest on a further run, with no atom moved and the spins started along c. All the others leave it out.", "In our tests on five chlorides and bromides, the gap in r²SCAN with a U was up to 1.5 eV too narrow.", "With spin–orbit coupling a gap in r²SCAN+U+rVV10 is usually too narrow, so it needn't be nearer the real one than the gap without."], "caution": "Some of these results are doubtful; see the notes after them.", "values": {"magnetic_order": "antiferromagnetic", "kind_of_order_is_decided_in_this_method": true, "net_moment_μB_per_formula_unit": 0.0, "site_moments_μB": {"Mn": [4.56, -4.56]}, "with_spin_orbit": {"sizes_of_spin_moments_μB": {"Mn": 4.56}}, "without_it_on_the_same_k_points": {"sizes_of_spin_moments_μB": {"Mn": 4.56}}, "list_of_orders": [{"order": "the ground state's order (spins opposed in none of the Mn–Mn pairs at 7.32 Å and all at 7.65 Å)", "energy_meV_per_magnetic_atom": -1.4}, {"order": "spins opposed in 2/3 of the Mn–Mn pairs at 7.32 Å and 1/3 at 7.65 Å", "energy_meV_per_magnetic_atom": -1.4}, {"order": "spins opposed in 2/3 of the Mn–Mn pairs at 7.32 Å and half at 7.65 Å", "energy_meV_per_magnetic_atom": -0.9}, {"order": "spins opposed in none of the Mn–Mn pairs at 7.32 Å and half at 7.65 Å", "energy_meV_per_magnetic_atom": -0.7}, {"order": "parallel spins", "energy_meV_per_magnetic_atom": 0}]}, "structure": {"cell": {"a": 7.315, "c": 12.768}, "sites": [["Sr", "2c", "1/3", "2/3", 0.25], ["Pb", "2b", 0, 0, 0], ["Mn", "2d", "2/3", "1/3", 0.25], ["Br", "12i", 0.0344, 0.3663, 0.6265]], "relaxed_in": "r²SCAN+U+rVV10 (U = 1.7 eV on Mn)", "starting_structure": "a calculated one from the Alexandria database"}, "ground_state": {"method": "r²SCAN+U+rVV10", "program": "dft", "energy_above_hull_meV_per_atom": 56}, "notes_on_the_results": {"notes": ["By their coarse meshes of k-points, the list's energies can be several meV off.", "Spins are parallel out to 7.32 Å, and opposed in all of the Mn–Mn pairs at 7.65 Å and in all at 10.59 Å. The spins form alternating (001) layers, 6.4 Å apart. With its spins parallel, the net moment is 5.00 μB per formula unit, which counts the spin outside the spheres too. The spins lie 7.3 Å or more apart and hardly couple, so they would be paramagnetic at all but the lowest temperatures.", "This is the lowest state found from six collinear starts. The list's distances and energies, per Mn, are from rougher runs with fewer k-points, on the structure relaxed from parallel spins. With the full k-points, and relaxed only where that promised a gain, this state lies 1.4 meV per Mn below parallel spins. Relaxing this order promised next to no gain, so its structure is the one to which the parallel start relaxed. The list leaves out further states, from −0.4 up."]}}